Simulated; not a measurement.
{"formula": "Zn2Pd3O8", "space_group": "C2/m", "property": "elastic stiffness", "method": {"name": "r²SCAN, from the stresses under strains of about 1% with the atoms relaxed, at 0 K", "program": "dft", "known_error": "In our tests of r²SCAN on semiconductors and insulators without moments, the bulk modulus was typically 6% from the measured one (167 crystals), and the shear modulus 4%, mostly too high (57)."}, "notes": ["The constants are the independent ones, in Voigt's notation, with x along a and y in the plane of a and b.", "The first three moduli are a polycrystal's, as Hill's means of Reuss's and Voigt's bounds, and they give the sound speeds and the Debye temperature. The hydrostatic bulk modulus is a single crystal's, in the limit of zero pressure. The minimum conductivity is Cahill's estimate of what vibrations alone would carry in the same solid fully disordered, at high temperature, and isn't the crystal's.", "An elastically stable crystal can still have unstable vibrations.", "The remaining notes are on the crystal's structure and ground state.", "The gap of an oxide of Zn, Cd, In or tetravalent Sn in r²SCAN is often half the real one."], "caution": "Some of these results are doubtful; see the notes after them.", "values": {"bulk_modulus_GPa": 148, "shear_modulus_GPa": 30.3, "young_modulus_GPa": 85.0, "poisson_ratio": 0.4, "elastically_stable": true, "elastic_constants_GPa": {"C11": 175, "C12": 82.5, "C13": 130, "C22": 289, "C23": 109, "C33": 272, "C44": 70.0, "C55": 57.5, "C66": 6.5, "C15": 21.2, "C25": -11.4, "C35": -10.9, "C46": -18.8}, "density_g_per_cm3": 6.57, "hydrostatic_bulk_modulus_GPa": 142, "bulk_modulus_bounds_GPa": [142, 153], "shear_modulus_bounds_GPa": [6.1, 54.5], "universal_anisotropy_index": 40, "bulk_over_shear_modulus": 4.88, "young_moduli_along_x_y_z_GPa": [96.4, 233, 157], "linear_compressibilities_along_x_y_z_per_TPa": [4.37, 1.87, 0.8], "longitudinal_sound_speed_km_per_s": 5.35, "transverse_sound_speed_km_per_s": 2.15, "mean_sound_speed_km_per_s": 2.43, "debye_temperature_K": 323, "minimum_lattice_thermal_conductivity_W_per_m_K": 1.1}, "structure": {"cell": {"a": 9.688, "b": 5.918, "c": 5.197, "beta": 101.11}, "sites": [["Zn", "4i", 0.3002, 0, 0.9148], ["Pd", "2a", 0, 0, 0], ["Pd", "4h", 0, 0.2513, 0.5], ["O", "4i", 0.1063, 0, 0.3675], ["O", "4i", 0.3905, 0, 0.6129], ["O", "8j", 0.1224, 0.2279, 0.8611]], "relaxed_in": "r²SCAN", "starting_structure": "a calculated one from the Alexandria database"}, "ground_state": {"method": "r²SCAN", "program": "dft", "energy_above_hull_meV_per_atom": 28, "magnetic_order": "none"}, "notes_on_the_results": {"notes": ["The crystal is so anisotropic that its polycrystal's shear modulus, and what follows from that, is only a rough guide. The stiffness against a strain in the proportions ε₄ = 0.3, ε₆ = 1 is so near zero that a small error could make the crystal unstable.", "With so soft a strain, the shear modulus, and all that follows from that, is rough."]}, "run_times": {"this_property": ["r²SCAN relaxation in a fixed cell for the elastic constants, 9 runs (13 atoms, 135 k-points): from 7 s (2 steps) to 16 s (4 steps) on 16 vCPUs (AMD EPYC), summing to 1.7 min."]}}